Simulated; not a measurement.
{"material": "Ru on Cd₂SeTe(001)", "family": "semiconductors under one contact", "design": {"semiconductor": "Cd2SeTe", "face": "(001)", "contact": "Ru"}, "name": "Ru on Cd₂SeTe(001)", "semiconductor": "Cd2SeTe", "semiconductor_face": "(001)", "contact": "Ru", "contact_structure": "hcp", "contact_space_group": "P6_3/mmc", "spin": "none, so any magnetic order is left out", "terminating_element": null, "segregated_element": null, "method": "Periodic cells of alternating semiconductor and contact, each with two interfaces and its own orientation of the contact, which takes the strain. The learned potential PET-MAD chose each cell's endings and arrangement. Our DFT code then relaxed all but the semiconductor's middle in r²SCAN (PAW, 480 eV). A barrier joins r²SCAN's Fermi level to the bulk's HSE06 band edges through the electrostatic potential in that middle, with spin–orbit coupling in the valence edge. It and the interface energy are means of the cell's two interfaces. The interface energy is against the bulk semiconductor and the strained contact, whose strain energy is the learned potential's, at the chemical potentials given, which are in the middle of any range that is left free, and against the pure element for any added atoms. That with no reservoir has each cell at the potentials that favour it least, of those that the two crystals allow with the difference between the two mixed elements held as given. A relaxation has settled once its forces are under 0.12 eV/Å and the next step promises under 0.03 eV, or once they are under 0.35 eV/Å and two steps have gained under 0.03 eV.", "check_against_measurements": {"summary": "The calculated electron barriers were compared with 84 published values, for cleanly laid metals and a few silicides on 16 semiconductors, and their difference between two semiconductors under one contact was 0.42 eV off (root mean square), or 0.38 eV without two partly finished cases. Diamond, SiC, GaN and ZnO were then set aside, as their barriers had been 0.6 to 1.2 eV off in separate checks of changing the contact, and on the other eleven it was 0.30 eV off, against 0.58 eV for predicting none, with barriers that were 0.16 eV too low on average, and nearly 0.4 eV on ZnS, ZnTe and CdTe. The difference between two contacts on one III–V crystal was worse than predicting none, and so was that between two nitrides or other such compounds on Si or Ge. On Ge, counting a later comparison, six of the seven contacts that were calculated under 0.35 eV measure 0.49 to 0.60. The ordered alloys, InAs, GaSb, AlSb, AlP, BP, BAs, BeTe, CdSe, the polar faces of CdS, compound contacts on any of these but Si and Ge, hole barriers, interface energies and the effect of changing the face are unchecked.", "properties": {"electron barrier": {"bar": "missed, with an error in a change of 0.42 eV, against a bar of 0.40 and 1.50 for predicting no change, once two partly finished cases are counted", "least_change_taken_as_resolved": "0.45 eV"}}, "failed": {"a barrier's change between two contacts on one III–V crystal": "an error in a change of 0.22 eV, against a bar of 0.40 and 0.17 for predicting no change", "a barrier's change between two nitrides or other such compounds on Si or Ge": "an error in a change of 0.36 eV, against a bar of 0.40 and 0.26 for predicting no change"}}, "notes": ["with one cell, the barrier is that of the arrangement found, and another search could give a different one", "every interface is clean and at 0 K; the search lets the outer 3 to 4 Å of each crystal mix, which for a reactive metal can take up most or all of the contact, as that may be only 11 Å thick", "the search is short and can miss the lowest arrangement, and the barriers have no image lowering or band bending", "the k-mesh is shifted to leave out the zone's centre, so states at a band's very edge aren't sampled; a negative barrier means that the Fermi level lies in the band, and its size is rough", "VASP supplied the band edges' small steps from the k-mesh to the true extrema, and the spin–orbit shift", "the two mixed elements' chemical potentials differ as the energies of formation of CdSe and CdTe do, or as nearly as the contact allows", "Cd₂SeTe is an ordered crystal, which stands for the alloy with equal parts", "a parent compound's calculated gap is 0.2 to 0.4 eV too narrow, so this crystal's is probably narrower than the real alloy's"], "caution": "Some of these results are doubtful; see the notes after them.", "electron_barrier_eV": 0.23, "hole_barrier_eV": 0.86, "hse06_band_gap_eV": 1.1, "interface_energy_J_per_m2": 1.42, "interface_energy_with_no_reservoir_J_per_m2": 1.72, "values_are": "means over the cells", "cells_without_a_result": 0, "barrier_standard_error_eV": 0.29, "barrier_standard_error_is": "from the difference between a cell's two interfaces", "chemical_potentials_against_the_elements_eV": {"Cd": -0.55, "Se": -0.95, "Te": -0.55, "Ru": 0.0}, "cells": [{"contact_face": "(0001)", "contact_strains_percent": [5.3, 1.3], "area_angstrom2": 101.3, "formula": "Cd40Ru120Se26Te21", "electron_barrier_eV": 0.23, "hole_barrier_eV": 0.86, "interface_energy_J_per_m2": 1.42, "rough_electron_barriers_at_the_semiconductors_upper_and_lower_faces_from_the_field_in_its_middle_eV": [0.52, -0.06], "depth_of_the_deepest_atom_whose_bonding_differs_from_the_bulks_angstrom": 4.6, "k_mesh": [4, 4, 1], "largest_force_eV_per_angstrom": 0.137, "relaxation_settled": true, "thickest_mixed_layer_angstrom": 0.0, "contact_atoms": 120, "contact_atoms_over_3.6_angstrom_from_the_semiconductors": 90, "structure_from_the_learned_potential": {"lattice_angstrom": [[-9.0, 4.501, 0.0], [-4.5, -9.002, 0.0], [1.74, -3.766, 43.137]], "species": ["Ru", "Ru", "Ru", "Ru", "Ru", "Ru", "Ru", "Ru", "Ru", "Ru", "Ru", "Ru", "Ru", "Ru", "Ru", "Ru", "Ru", "Ru", "Ru", "Ru", "Ru", "Ru", "Ru", "Ru", "Ru", "Ru", "Ru", "Ru", "Ru", "Ru", "Se", "Se", "Se", "Se", "Se", "Te", "Cd", "Cd", "Cd", "Cd", "Cd", "Te", "Te", "Te", "Te", "Te", "Cd", "Cd", "Cd", "Cd", "Cd", "Se", "Se", "Se", "Se", "Se", "Cd", "Cd", "Cd", "Cd", "Cd", "Te", "Te", "Te", "Te", "Te", "Cd", "Cd", "Cd", "Cd", "Cd", "Se", "Se", "Se", "Se", "Se", "Cd", "Cd", "Cd", "Cd", "Cd", "Te", "Te", "Te", "Te", "Te", "Cd", "Cd", "Cd", "Cd", "Cd", "Se", "Se", "Se", "Se", "Se", "Cd", "Cd", "Cd", "Cd", "Cd", "Te", "Te", "Te", "Te", "Te", "Cd", "Cd", "Cd", "Cd", "Cd", "Se", "Se", "Se", "Se", "Se", "Se", "Ru", "Ru", "Ru", "Ru", "Ru", "Ru", "Ru", "Ru", "Ru", "Ru", "Ru", "Ru", "Ru", "Ru", "Ru", "Ru", "Ru", "Ru", "Ru", "Ru", "Ru", "Ru", "Ru", "Ru", "Ru", "Ru", "Ru", "Ru", "Ru", "Ru", "Ru", "Ru", "Ru", "Ru", "Ru", "Ru", "Ru", "Ru", "Ru", "Ru", "Ru", "Ru", "Ru", "Ru", "Ru", "Ru", "Ru", "Ru", "Ru", "Ru", "Ru", "Ru", "Ru", "Ru", "Ru", "Ru", "Ru", "Ru", "Ru", "Ru", "Ru", "Ru", "Ru", "Ru", "Ru", "Ru", "Ru", "Ru", "Ru", "Ru", "Ru", "Ru", "Ru", "Ru", "Ru", "Ru", "Ru", "Ru", "Ru", "Ru", "Ru", "Ru", "Ru", "Ru", "Ru", "Ru", "Ru", "Ru", "Ru", "Ru"], "cartesian_positions_angstrom": [[-9.102, -6.044, -18.041], [-11.168, -4.198, -18.028], [-5.816, -2.417, -18.009], [-8.443, -3.322, -18.019], [-2.501, 1.163, -18.012], [-7.254, 2.101, -17.999], [-6.339, -5.105, -18.001], [-7.868, -0.614, -18.012], [-9.983, 1.192, -17.997], [-5.174, 0.289, -17.982], [-3.699, -4.236, -17.968], [-0.363, -0.629, -17.988], [-10.587, -1.507, -17.986], [-3.043, -1.479, -17.97], [-4.256, -6.865, -17.934], [-7.514, -6.28, -16.035], [-9.58, -4.518, -16.021], [-4.202, -2.643, -15.993], [-1.447, -1.744, -15.952], [-8.938, -1.761, -15.968], [-7.723, 3.64, -15.954], [-5.413, -8.136, -15.964], [-8.423, 0.893, -15.966], [-5.679, 1.829, -15.938], [-11.616, -2.718, -15.937], [-6.922, -3.582, -15.936], [-6.331, -0.949, -15.919], [-10.978, 0.012, -15.873], [-3.499, 0.008, -15.819], [-4.863, -5.388, -15.755], [-5.271, 0.281, -14.102], [-6.736, -5.183, -14.039], [-10.961, -4.234, -14.031], [-9.377, -0.292, -14.033], [-1.87, -0.263, -13.944], [-3.566, -3.944, -13.884], [-4.188, -7.072, -13.607], [-7.717, 2.193, -13.575], [-7.185, -2.255, -13.41], [-2.371, -2.006, -11.804], [-6.847, -6.632, -11.524], [-9.071, -2.366, -11.206], [-4.939, 2.279, -10.968], [-4.954, -2.124, -10.948], [-8.794, 2.212, -10.943], [-4.227, -6.738, -10.842], [-8.937, -0.259, -9.415], [-8.958, -4.434, -9.343], [-4.601, 0.097, -9.213], [-4.47, -4.298, -9.229], [-8.928, 4.453, -9.179], [-11.19, -4.492, -7.774], [-11.194, 0.012, -7.863], [-6.742, -4.516, -7.81], [-6.833, -0.003, -7.757], [-2.264, -0.004, -7.854], [-6.75, 2.25, -6.324], [-11.251, -2.25, -6.324], [-6.75, -6.751, -6.324], [-6.75, -2.25, -6.324], [-2.25, -2.25, -6.324], [-4.5, 2.25, -4.631], [-9.0, -2.25, -4.631], [-4.5, -6.751, -4.631], [-4.5, -2.25, -4.631], [-9.0, 2.25, -4.631], [-9.0, -4.501, -2.94], [-9.0, 0.0, -2.94], [-4.5, -4.501, -2.94], [-4.5, 0.0, -2.94], [0.0, 0.0, -2.94], [-11.251, -4.501, -1.47], [-11.251, 0.0, -1.47], [-6.75, -4.501, -1.47], [-6.75, 0.0, -1.47], [-2.25, 0.0, -1.47], [-6.75, 2.25, 0.0], [-11.251, -2.25, 0.0], [-6.75, -6.751, 0.0], [-6.75, -2.25, 0.0], [-2.25, -2.25, 0.0], [-4.5, 2.25, 1.693], [-9.0, -2.25, 1.693], [-4.5, -6.751, 1.693], [-4.5, -2.25, 1.693], [-9.0, 2.25, 1.693], [-9.0, -4.501, 3.384], [-9.0, 0.0, 3.384], [-4.5, -4.501, 3.384], [-4.5, 0.0, 3.384], [0.0, 0.0, 3.384], [-11.251, -4.501, 4.854], [-11.251, 0.0, 4.854], [-6.75, -4.501, 4.854], [-6.75, 0.0, 4.854], [-2.25, 0.0, 4.854], [-6.75, 2.25, 6.324], [-11.251, -2.25, 6.324], [-6.75, -6.751, 6.324], [-6.75, -2.25, 6.324], [-2.25, -2.25, 6.324], [-4.524, 2.232, 8.029], [-9.02, -2.285, 8.042], [-4.498, -6.855, 8.026], [-4.502, -2.332, 7.996], [-8.966, 2.12, 8.025], [-4.344, -0.188, 9.848], [-4.579, -4.623, 9.863], [-9.64, -4.387, 9.89], [-9.038, -0.16, 9.986], [-12.597, -5.126, 10.085], [-1.611, 0.489, 10.617], [-6.598, 1.274, 10.659], [-2.292, -2.621, 10.658], [-6.676, -2.542, 10.734], [-11.413, -1.929, 10.752], [-7.285, -5.653, 10.765], [-2.831, -0.81, 12.322], [-6.075, -4.322, 12.402], [-10.911, -3.561, 12.466], [-6.983, 2.818, 12.541], [-8.9, -5.283, 12.538], [-6.678, -7.147, 12.542], [-5.015, 0.982, 12.549], [-4.03, -6.176, 12.559], [-7.649, 0.137, 12.571], [-10.298, -0.759, 12.57], [-4.662, -8.904, 12.582], [-8.256, -2.546, 12.574], [-9.782, 1.864, 12.578], [-3.426, -3.475, 12.609], [-5.507, -1.638, 12.618], [-1.289, -1.083, 14.586], [-3.346, 0.706, 14.581], [-5.447, 2.528, 14.609], [-8.119, 1.647, 14.605], [-11.442, -1.986, 14.605], [-9.375, -3.767, 14.601], [-6.652, -2.888, 14.61], [-12.008, -4.653, 14.606], [-4.6, -4.686, 14.61], [-7.224, -5.533, 14.607], [-6.031, -0.15, 14.635], [-5.135, -7.36, 14.628], [-3.912, -1.95, 14.628], [-1.83, -3.767, 14.64], [-8.763, -1.076, 14.638], [-10.347, -0.794, 16.733], [-4.016, -6.177, 16.731], [-4.643, -8.905, 16.709], [-9.719, 1.934, 16.718], [-6.138, -4.381, 16.728], [-6.762, -7.081, 16.702], [-2.832, -0.773, 16.719], [-3.459, -3.498, 16.726], [-8.237, -2.589, 16.736], [-8.832, -5.282, 16.715], [-4.915, 1.02, 16.729], [-5.542, -1.692, 16.72], [-10.932, -3.472, 16.732], [-7.039, 2.824, 16.727], [-7.649, 0.12, 16.727], [-11.441, -1.966, 18.834], [-5.148, -7.368, 18.804], [-1.24, -1.068, 18.825], [-1.835, -3.759, 18.817], [-7.245, -5.567, 18.82], [-3.336, 0.737, 18.826], [-3.942, -1.965, 18.816], [-4.548, -4.672, 18.829], [-9.342, -3.768, 18.826], [-5.437, 2.54, 18.82], [-6.046, -0.164, 18.814], [-6.646, -2.867, 18.829], [-12.044, -4.662, 18.82], [-8.147, 1.635, 18.825], [-8.742, -1.063, 18.83], [-10.34, -0.779, 20.929], [-4.032, -6.187, 20.93], [-4.631, -8.881, 20.917], [-9.73, 1.916, 20.938], [-6.139, -4.383, 20.93], [-6.73, -7.078, 20.918], [-2.834, -0.787, 20.923], [-3.432, -3.484, 20.911], [-8.238, -2.585, 20.934], [-8.836, -5.279, 20.931], [-4.94, 1.02, 20.919], [-5.536, -1.678, 20.916], [-10.937, -3.48, 20.931], [-7.038, 2.821, 20.922], [-7.632, 0.126, 20.931], [-11.429, -1.959, 23.041], [-5.14, -7.374, 23.01], [-1.227, -1.057, 23.019], [-1.866, -3.773, 23.032], [-7.246, -5.569, 23.022], [-3.338, 0.741, 23.004], [-3.953, -1.985, 23.003], [-4.527, -4.655, 23.023], [-9.364, -3.765, 23.037], [-5.457, 2.545, 23.019], [-6.04, -0.164, 23.017], [-6.631, -2.849, 23.021], [-12.034, -4.666, 23.03], [-8.113, 1.652, 23.04], [-8.743, -1.061, 23.02]]}, "structure_relaxed_in_r2scan": {"lattice_angstrom": [[-9.0, 4.501, 0.0], [-4.5, -9.002, 0.0], [1.744, -3.784, 43.106]], "species": ["Ru", "Ru", "Ru", "Ru", "Ru", "Ru", "Ru", "Ru", "Ru", "Ru", "Ru", "Ru", "Ru", "Ru", "Ru", "Ru", "Ru", "Ru", "Ru", "Ru", "Ru", "Ru", "Ru", "Ru", "Ru", "Ru", "Ru", "Ru", "Ru", "Ru", "Se", "Se", "Se", "Se", "Se", "Te", "Cd", "Cd", "Cd", "Cd", "Cd", "Te", "Te", "Te", "Te", "Te", "Cd", "Cd", "Cd", "Cd", "Cd", "Se", "Se", "Se", "Se", "Se", "Cd", "Cd", "Cd", "Cd", "Cd", "Te", "Te", "Te", "Te", "Te", "Cd", "Cd", "Cd", "Cd", "Cd", "Se", "Se", "Se", "Se", "Se", "Cd", "Cd", "Cd", "Cd", "Cd", "Te", "Te", "Te", "Te", "Te", "Cd", "Cd", "Cd", "Cd", "Cd", "Se", "Se", "Se", "Se", "Se", "Cd", "Cd", "Cd", "Cd", "Cd", "Te", "Te", "Te", "Te", "Te", "Cd", "Cd", "Cd", "Cd", "Cd", "Se", "Se", "Se", "Se", "Se", "Se", "Ru", "Ru", "Ru", "Ru", "Ru", "Ru", "Ru", "Ru", "Ru", "Ru", "Ru", "Ru", "Ru", "Ru", "Ru", "Ru", "Ru", "Ru", "Ru", "Ru", "Ru", "Ru", "Ru", "Ru", "Ru", "Ru", "Ru", "Ru", "Ru", "Ru", "Ru", "Ru", "Ru", "Ru", "Ru", "Ru", "Ru", "Ru", "Ru", "Ru", "Ru", "Ru", "Ru", "Ru", "Ru", "Ru", "Ru", "Ru", "Ru", "Ru", "Ru", "Ru", "Ru", "Ru", "Ru", "Ru", "Ru", "Ru", "Ru", "Ru", "Ru", "Ru", "Ru", "Ru", "Ru", "Ru", "Ru", "Ru", "Ru", "Ru", "Ru", "Ru", "Ru", "Ru", "Ru", "Ru", "Ru", "Ru", "Ru", "Ru", "Ru", "Ru", "Ru", "Ru", "Ru", "Ru", "Ru", "Ru", "Ru", "Ru"], "cartesian_positions_angstrom": [[-9.1, -6.044, -18.024], [-11.182, -4.195, -18.032], [-5.802, -2.401, -17.994], [-8.465, -3.322, -18.021], [-2.484, 1.183, -18.007], [-7.26, 2.111, -18.01], [-6.358, -5.108, -18.013], [-7.867, -0.606, -18.023], [-10.005, 1.192, -18.004], [-5.21, 0.29, -18.009], [-3.708, -4.216, -17.993], [-0.343, -0.617, -18.003], [-10.591, -1.512, -17.984], [-3.105, -1.498, -17.982], [-4.274, -6.867, -17.935], [-7.514, -6.279, -16.029], [-9.602, -4.526, -16.023], [-4.22, -2.661, -16.002], [-1.48, -1.745, -15.994], [-8.928, -1.752, -15.993], [-7.694, 3.636, -15.96], [-5.399, -8.155, -15.979], [-8.429, 0.886, -15.987], [-5.686, 1.807, -15.96], [-11.637, -2.747, -15.952], [-6.914, -3.586, -15.959], [-6.311, -0.934, -15.923], [-10.979, -0.005, -15.889], [-3.496, -0.004, -15.84], [-4.853, -5.394, -15.756], [-5.246, 0.293, -14.092], [-6.738, -5.192, -14.034], [-10.939, -4.235, -13.999], [-9.386, -0.298, -14.058], [-1.873, -0.293, -13.984], [-3.566, -3.938, -13.889], [-4.184, -7.097, -13.623], [-7.724, 2.19, -13.603], [-7.253, -2.263, -13.47], [-2.385, -2.018, -11.742], [-6.855, -6.573, -11.496], [-9.073, -2.357, -11.19], [-4.945, 2.275, -10.927], [-4.964, -2.12, -10.915], [-8.791, 2.213, -10.957], [-4.224, -6.731, -10.846], [-8.926, -0.245, -9.401], [-8.954, -4.431, -9.327], [-4.579, 0.098, -9.182], [-4.456, -4.288, -9.2], [-8.92, 4.462, -9.182], [-11.185, -4.488, -7.765], [-11.175, 0.009, -7.849], [-6.733, -4.517, -7.798], [-6.824, -0.0, -7.743], [-2.242, -0.007, -7.839], [-6.75, 2.25, -6.324], [-11.251, -2.25, -6.324], [-6.75, -6.751, -6.324], [-6.75, -2.25, -6.324], [-2.25, -2.25, -6.324], [-4.5, 2.25, -4.631], [-9.0, -2.25, -4.631], [-4.5, -6.751, -4.631], [-4.5, -2.25, -4.631], [-9.0, 2.25, -4.631], [-9.0, -4.501, -2.94], [-9.0, 0.0, -2.94], [-4.5, -4.501, -2.94], [-4.5, 0.0, -2.94], [0.0, 0.0, -2.94], [-11.251, -4.501, -1.47], [-11.251, 0.0, -1.47], [-6.75, -4.501, -1.47], [-6.75, 0.0, -1.47], [-2.25, 0.0, -1.47], [-6.75, 2.25, 0.0], [-11.251, -2.25, 0.0], [-6.75, -6.751, 0.0], [-6.75, -2.25, 0.0], [-2.25, -2.25, 0.0], [-4.5, 2.25, 1.693], [-9.0, -2.25, 1.693], [-4.5, -6.751, 1.693], [-4.5, -2.25, 1.693], [-9.0, 2.25, 1.693], [-9.0, -4.501, 3.384], [-9.0, 0.0, 3.384], [-4.5, -4.501, 3.384], [-4.5, 0.0, 3.384], [0.0, 0.0, 3.384], [-11.251, -4.501, 4.854], [-11.251, 0.0, 4.854], [-6.75, -4.501, 4.854], [-6.75, 0.0, 4.854], [-2.25, 0.0, 4.854], [-6.75, 2.25, 6.324], [-11.251, -2.25, 6.324], [-6.75, -6.751, 6.324], [-6.75, -2.25, 6.324], [-2.25, -2.25, 6.324], [-4.516, 2.244, 8.024], [-9.018, -2.253, 8.034], [-4.501, -6.853, 8.018], [-4.5, -2.334, 7.985], [-8.962, 2.128, 8.031], [-4.34, -0.191, 9.854], [-4.576, -4.63, 9.867], [-9.625, -4.358, 9.901], [-9.044, -0.142, 10.034], [-12.579, -5.14, 10.111], [-1.599, 0.488, 10.66], [-6.578, 1.268, 10.69], [-2.335, -2.61, 10.7], [-6.673, -2.552, 10.733], [-11.411, -1.928, 10.744], [-7.298, -5.656, 10.804], [-2.776, -0.811, 12.402], [-6.075, -4.315, 12.427], [-10.925, -3.556, 12.495], [-6.966, 2.794, 12.594], [-8.904, -5.263, 12.565], [-6.666, -7.156, 12.566], [-5.028, 0.965, 12.589], [-4.008, -6.189, 12.585], [-7.641, 0.156, 12.616], [-10.297, -0.792, 12.605], [-4.65, -8.891, 12.612], [-8.212, -2.558, 12.626], [-9.823, 1.83, 12.611], [-3.419, -3.49, 12.665], [-5.543, -1.67, 12.653], [-1.259, -1.093, 14.614], [-3.335, 0.721, 14.613], [-5.409, 2.523, 14.629], [-8.146, 1.642, 14.637], [-11.451, -1.983, 14.641], [-9.364, -3.779, 14.617], [-6.639, -2.889, 14.654], [-12.018, -4.667, 14.62], [-4.604, -4.708, 14.618], [-7.256, -5.542, 14.635], [-6.035, -0.178, 14.661], [-5.125, -7.369, 14.643], [-3.939, -1.97, 14.662], [-1.823, -3.784, 14.673], [-8.754, -1.088, 14.662], [-10.338, -0.803, 16.732], [-4.033, -6.183, 16.749], [-4.634, -8.906, 16.721], [-9.725, 1.92, 16.727], [-6.132, -4.398, 16.726], [-6.748, -7.081, 16.708], [-2.839, -0.782, 16.704], [-3.468, -3.506, 16.733], [-8.234, -2.594, 16.762], [-8.84, -5.285, 16.732], [-4.918, 1.008, 16.732], [-5.541, -1.692, 16.739], [-10.938, -3.486, 16.713], [-7.031, 2.827, 16.702], [-7.656, 0.111, 16.726], [-11.442, -1.976, 18.831], [-5.152, -7.386, 18.81], [-1.249, -1.076, 18.814], [-1.845, -3.774, 18.82], [-7.246, -5.577, 18.833], [-3.331, 0.724, 18.817], [-3.936, -1.976, 18.821], [-4.548, -4.678, 18.825], [-9.349, -3.781, 18.827], [-5.449, 2.527, 18.818], [-6.054, -0.175, 18.819], [-6.648, -2.877, 18.834], [-12.04, -4.675, 18.824], [-8.133, 1.624, 18.815], [-8.743, -1.074, 18.826], [-10.344, -0.784, 20.922], [-4.041, -6.198, 20.926], [-4.636, -8.896, 20.914], [-9.732, 1.907, 20.927], [-6.146, -4.393, 20.911], [-6.742, -7.092, 20.912], [-2.836, -0.787, 20.911], [-3.439, -3.494, 20.916], [-8.245, -2.596, 20.938], [-8.834, -5.287, 20.924], [-4.934, 1.01, 20.909], [-5.541, -1.686, 20.912], [-10.936, -3.489, 20.906], [-7.048, 2.811, 20.919], [-7.642, 0.116, 20.93], [-11.443, -1.976, 23.002], [-5.143, -7.379, 23.011], [-1.238, -1.067, 23.01], [-1.857, -3.779, 23.035], [-7.239, -5.579, 23.029], [-3.349, 0.722, 23.013], [-3.947, -1.99, 22.996], [-4.538, -4.682, 23.012], [-9.367, -3.784, 23.03], [-5.465, 2.534, 23.006], [-6.03, -0.176, 23.01], [-6.643, -2.858, 23.023], [-12.026, -4.685, 23.026], [-8.12, 1.64, 23.026], [-8.758, -1.071, 23.021]]}}], "notes_on_the_results": {"notes": ["in cell 1 the two interfaces together are rich in the semiconductor's anions, as the search could choose among a face's endings and add atoms; a real contact with fewer to draw on could have another barrier", "at electron barriers under 0.14 eV the Fermi level is inside r²SCAN's own conduction band, whose electrons may hold the barrier up", "the search could add or remove atoms at the chemical potentials given, as if from a reservoir, and the interface energy includes what that gained; had the two crystals been their only source, with pure elements left over or the alloy's proportions shifted, the same cells would give 1.72 J/m², or less if those elements reacted in turn", "along (001) this ordered alloy is a stack of pure planes, and the search tried only three of each face's four endings, so which parent compound's layer meets the contact, and a surplus of up to a plane, may come from that limit or from only a slight preference"]}, "run_times": ["structure search with the learned potential PET-MAD, 2 runs (196 to 207 atoms): 794 to 1,500 s each on 16 vCPUs (AMD EPYC, Intel Xeon).", "r²SCAN relaxation in our DFT code (207 atoms): 455 s on 60 vCPUs (AMD EPYC).", "r²SCAN single point in our DFT code (207 atoms): 2,849 s on 60 vCPUs (AMD EPYC)."]}